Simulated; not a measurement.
{"step": "MoO2Br2* + Si* → MoO2Br* + SiBr*", "face": "Mo(110)", "about": "Part of a network of reactions for the thermal atomic layer deposition of Mo on itself. The slab was cut from the crystal at rev-vdW-DF2's lattice (a = 3.149 Å), and is 6.7 Å thick, with its lowest 50% of atoms held. In rev-vdW-DF2's tests of this slab with Cl, CO and an adatom, a finer k-mesh than the energies' moved an energy of adsorption by up to 0.03 eV (1.5%), a wider cell (where the site was the same) by 0.02 eV (0.8%), and more held layers by 0.02 eV (0.9%), where the percentages are of those energies' mean size. ", "method": "Plane-wave PAW DFT in our DFT code. rev-vdW-DF2 made the structures and vibrations, from starts that learned potentials proposed, and r²SCAN+rVV10, optB88-vdW and RPBE are single points on those structures. optB88-vdW is close kin to rev-vdW-DF2, so their agreement shows little, and RPBE has no dispersion, so it binds large fragments too weakly. A star marks what is adsorbed. Each fragment is alone in its cell on a clean face, where a film that grows is crowded and rough. Energies are electronic, with no zero-point energy unless they say so. The slab is Mo64, with its lowest 32 atoms held, in a cell of 1.12 nm² by 25 Å, with a dipole correction. Its k-mesh is 2×2 shifted for structures and 3×3 for energies, which are extrapolated from a Gaussian smearing of 0.2 eV. Each energy had a search for lower electronic states. rev-vdW-DF2's also tested for a magnet, and the other methods have spin only where it found one. Wavenumbers are with the slab held still, so by the reduced mass the stretch of a bond to one of its atoms is too low, by up to about half where that atom is much the lighter. Reactants and products are each at their lowest found, and apart, from runs that aren't among those timed here. For a metal complex that any cycle doses, a whole silane, H2, O2, O3 and N2O, that is only among the forms in which it lands from the gas. Atoms count as bonded within 1.22 times the sum of their covalent radii plus 0.1 Å, and hollows of different stacking aren't told apart.", "search": "The learned potential PET-MAD began 36 scans and 80 guesses with the bonds half made, and refined the lowest, which it also tried at 24 other places. Another learned potential climbed from 32 copies of the lowest tops. DFT tried 2 of the lowest paths, and a lower one may exist. Moves between sites and conformers are taken to be faster than the step. One calculator jumped between all these structures, which is the likely cause of any warning on its trajectory's energy.", "known_errors": ["Against 15 barriers of small molecules on Ru, Rh, Ir and NiAl, derived from measurements (three are those of functionals that match molecular beams, one of them RPBE), the mean absolute error was 0.41 eV (46% of the mean size) in rev-vdW-DF2, 0.50 (55%) in r²SCAN+rVV10, 0.35 (39%) in optB88-vdW and 0.16 (18%) in RPBE. On average rev-vdW-DF2 put the 7 from the gas 0.56 eV (77%) too low, the 5 splittings on the surface 0.29 eV (31%) too low and the 3 recombinations 0.28 eV (22%) too high. In rev-vdW-DF2, 29 differences between them of over 0.2 eV (0.87 on average) were 58% off, and 86% had the right sign. So rev-vdW-DF2 missed our pass mark (0.2 eV and 25%, with differences under 50% off and 85% right in sign). RPBE met it. Trends between faces are barely tested. No measured case had a halogen, a precursor or a large ligand, or was on Mo or a silicide.", "In all 26 whole reactions that were checked against tabulated enthalpies (of metal halides, carbonyls and RuO₄), all four methods put the way from the gaseous precursor to the film too far uphill, by a mean 1.6 to 1.9 eV a molecule (47% to 57% of the mean size). Their spread doesn't show this error, and how it's shared among the steps is unknown.", "A random 162 steps were searched again on PET-MAD alone, about three times as hard and from another seed. In rev-vdW-DF2 its top was over 0.1 eV lower (about 14% of a typical barrier) in 24, and that much higher in 11. Only 10 of the lower ones were converged saddles that lead to the products, and those were at most 0.5 eV lower.", "As a test of the program alone, VASP made r²SCAN+rVV10 single points on the same structures for 1099 steps of smaller fragments without spin. Its barriers differed from our DFT code's by a mean 0.004 eV (0.6% of their mean size), and by at most 0.03."], "outcome": "The top is a saddle that was converged on DFT's forces, with a negative curvature along its mode. DFT relaxations from its two sides gave the structures before and after it. Those could stop at 0.05 eV/Å, so either may be a shelf and no true minimum.", "top_above_the_reactants_eV": {"rev-vdW-DF2": 1.2, "r²SCAN+rVV10": 1.26, "optB88-vdW": 1.16, "RPBE": 0.87, "range": "0.39 eV, 35% of their mean size (0.10 eV without RPBE)"}, "reaction_energy_eV": {"rev-vdW-DF2": 0.83, "r²SCAN+rVV10": 0.85, "optB88-vdW": 0.77, "RPBE": 0.35, "range": "0.50 eV, 71% of their mean size (0.08 eV without RPBE)", "signs": "agree"}, "rates": {"about": "By transition-state theory, at kT/h over the highest in free energy of the top and the two sides, with no tunnelling, diffusion or count of equivalent paths. Where two fragments meet, a constant is per site, and is to be multiplied by both coverages. The adsorbate's atoms vibrate harmonically on a rigid slab, with imaginary modes and those under 50 cm⁻¹ raised to that, which understates the entropy of what is loosely bound.", "°C": [200, 300, 400], "forward": {"rev-vdW-DF2_zero_point_change_to_the_top_eV": 0.0, "rev-vdW-DF2_prefactor_over_the_top_at_300_°C_per_s": "2.8e+12", "log10_rate_constant_per_s": {"rev-vdW-DF2": [-0.3, 1.9, 3.5], "r²SCAN+rVV10": [-1.0, 1.4, 3.0], "optB88-vdW": [0.1, 2.3, 3.8], "RPBE": [3.2, 4.8, 6.0], "range": [4.2, 3.4, 3.0], "range_without_RPBE": [1.1, 0.9, 0.8]}}, "backward": {"rev-vdW-DF2_zero_point_change_to_the_top_eV": 0.0, "rev-vdW-DF2_prefactor_over_the_top_at_300_°C_per_s": "1.1e+12", "log10_rate_constant_per_s": {"rev-vdW-DF2": [8.0, 8.7, 9.2], "r²SCAN+rVV10": [7.6, 8.4, 8.9], "optB88-vdW": [7.9, 8.6, 9.1], "RPBE": [6.5, 7.5, 8.1], "range": [1.5, 1.2, 1.1], "range_without_RPBE": [0.4, 0.3, 0.3]}}}, "in_rev-vdW-DF2": {"apart": {"MoO2Br2*": "Mo to 4 Mo; Br to 3 Mo; Br to 2 Mo; O to 2 Mo; O to 3 Mo", "Si*": "Si to 4 Mo", "MoO2Br*": "Mo to 4 Mo; Br to 1 Mo; O to 3 Mo (×2)", "SiBr*": "Si to 4 Mo"}, "along_the_path": {"before": {"eV_against_the_top_on_the_structures_mesh": -0.55, "parting_Mo1–Br3_Å": 2.46, "forming_Br3–Si6_Å": 3.76, "bonded": "Mo to 4 Mo; Br to 2 Mo; O to 2 Mo; O to 3 Mo; Si to 4 Mo"}, "top": {"eV_against_the_top_on_the_structures_mesh": 0.0, "parting_Mo1–Br3_Å": 3.71, "forming_Br3–Si6_Å": 2.31, "bonded": "Mo to 4 Mo; Br to 2 Mo; O to 2 Mo; O to 3 Mo; Si to 4 Mo"}, "after": {"eV_against_the_top_on_the_structures_mesh": -0.06, "parting_Mo1–Br3_Å": 4.78, "forming_Br3–Si6_Å": 2.25, "bonded": "Mo to 4 Mo; Br to 2 Mo; O to 2 Mo; O to 3 Mo; Si to 4 Mo"}}, "at_the_top": {"bonds_to_the_slab_Å": {"Mo1–Mo(s)": [2.32, 2.61, 3.01, 3.29], "Br2–Mo(s)": [2.72, 2.81], "O4–Mo(s)": [2.08, 2.1], "O5–Mo(s)": [2.12, 2.16, 2.19], "Si6–Mo(s)": [2.45, 2.46, 2.73, 2.81]}, "own_bonds_Å": {"Mo1–Br2": 2.74, "Mo1–O4": 1.99, "Mo1–O5": 2.08, "Br3–Si6": 2.31}, "bader_charge_e": -2.16, "bader_charges_e": {"Mo1": 0.96, "Br2": -0.52, "Br3": -0.63, "O4": -1.05, "O5": -1.1, "Si6": 0.18}, "work_function_eV": {"clean": 4.84, "with_it": 4.87}, "d_band_centre_of_the_bonded_atoms_when_clean_eV": -0.21, "largest_move_of_a_slab_atom_Å": 0.22, "wavenumbers_cm-1": "35i 38 65 76 108 117 130 158 174 233 253 288 303 383 397 438 438 518", "structure_Å": "Mo1 0.00 0.00 1.95; Br2 -1.60 -2.15 2.50; Br3 3.13 0.07 3.93; O4 0.92 1.75 1.73; O5 -1.84 0.80 1.43; Si6 4.09 0.32 1.85; Mo(s) -2.26 -0.90 0.17; Mo(s) 0.54 -1.00 -0.07; Mo(s) -0.42 1.81 0.11; Mo(s) 2.31 1.56 0.19; Mo(s) -1.28 -3.48 0.04; Mo(s) -3.16 1.72 0.06; Mo(s) 5.93 -0.92 0.12; Mo(s) 5.05 1.70 0.04; Mo(s) 3.22 -0.99 -0.03"}}, "run_times": ["a search for a fragment's poses with the learned potential PET-MAD (69 atoms): 492 s on 16 vCPUs (AMD EPYC).", "a search for a step's saddles with the learned potential PET-MAD (70 atoms): 1,721 s on 16 vCPUs (Intel Xeon).", "rev-vdW-DF2 search for a saddle and its ends in our DFT code, with the learned potential PET-MAD choosing the steps (70 atoms): 2,485 s on 16 vCPUs (Intel Xeon).", "rev-vdW-DF2 relaxation of a slab in our DFT code (64 atoms): 29 s on 16 vCPUs (AMD EPYC).", "rev-vdW-DF2 single point on a slab in our DFT code, with a search for lower electronic states, 3 runs (64 to 70 atoms): 20 to 942 s each on 16 vCPUs (AMD EPYC, Intel Xeon).", "r²SCAN+rVV10 single point on a slab in our DFT code, with a search for lower electronic states, 2 runs (64 to 70 atoms): 146 to 166 s each on 16 vCPUs (AMD EPYC).", "optB88-vdW single point on a slab in our DFT code, with a search for lower electronic states, 2 runs (64 to 70 atoms): 41 to 56 s each on 16 vCPUs (AMD EPYC).", "RPBE single point on a slab in our DFT code, with a search for lower electronic states, 2 runs (64 to 70 atoms): 45 to 46 s each on 16 vCPUs (AMD EPYC).", "searches for saddles and their ends with a learned potential, and not DFT (70 atoms): 6 s on one shared H100.", "rev-vdW-DF2 force constants of an adsorbate by finite differences in our DFT code (70 atoms): 1,410 s on 16 vCPUs (Intel Xeon)."]}